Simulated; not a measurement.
{"formula": "Hg3S2Cl2", "space_group": "I2_13", "property": "orbital make-up of the electronic states", "method": {"name": "r²SCAN+rVV10, with Löwdin's projections of the states", "program": "our DFT code", "known_error": "In our tests on 61 crystals, our DFT code and VASP agreed within 0.05 eV on a centre and 1 point on a share nine times in ten, but another choice of orbitals often changes a share by 10 to 60% of itself, and typically moves a centre by 0.1 eV, or by 0.3 for an early metal's d and 0.7 for a metal's p."}, "notes": ["Our DFT code projects the states on free atoms' orbitals, made orthogonal by Löwdin's method, and our own script averages over energy, so counts and shares are approximate.", "A shell's centre is the mean energy of the middle 80% of its filled states, over all its element's atoms, and its marks are the means around their 10% and 90% points. Its count includes its share of the bonds, so a formally empty shell has one too.", "Energies are from the valence-band top, and states are counted down to −17 eV. A shell may have gaps between its marks, so its centre is a mean and needn't be a level. Weight in a distant band can pull a mark far out, and the centre too.", "The shares of the highest filled and the lowest empty state are means over any states that are degenerate with them. Those within 0.3 eV can differ, since a flatter band nearby can outweigh that state.", "These states are calculated without spin–orbit coupling, which would split Hg 5d.", "The remaining notes are on the crystal's structure and ground state.", "The gap in r²SCAN+rVV10 is typically 20 to 30% too narrow, by our tests."], "caution": "Some of these results are doubtful; see the notes after them.", "values": {"filled_shells": {"Hg 5d": {"electrons_per_atom": 9.9, "centre_eV": -5.54, "lower_mark_eV": -6.4, "upper_mark_eV": -4.3}, "S 3p": {"electrons_per_atom": 4.7, "centre_eV": -2.12, "lower_mark_eV": null, "upper_mark_eV": -0.4}, "Cl 3p": {"electrons_per_atom": 5.7, "centre_eV": -1.46, "lower_mark_eV": -3.9, "upper_mark_eV": -0.3}}, "shares_within_0.3_eV_of_the_valence_band_top_percent": {"Cl 3p": 55, "S 3p": 27, "Hg 5d": 11, "the rest": 7}, "shares_within_0.3_eV_of_the_conduction_band_bottom_percent": {"S 3p": 32, "Hg 5d": 6, "Cl 3p": 2, "the rest": 60}, "shares_of_the_highest_filled_state_percent": {"Cl 3p": 55, "S 3p": 25, "Hg 5d": 12, "the rest": 8}, "shares_of_the_lowest_empty_state_percent": {"S 3p": 32, "Hg 5d": 7, "Cl 3p": 1, "the rest": 61}}, "structure": {"cell": {"a": 8.941}, "sites": [["Hg", "12b", 0.3032, 0, 0.25], ["S", "8a", 0.2681, 0.2681, 0.2681], ["Cl", "8a", 0.0131, 0.0131, 0.0131]], "relaxed_in": "r²SCAN+rVV10", "starting_structure": "a measured one from the Crystallography Open Database"}, "ground_state": {"method": "r²SCAN+rVV10", "program": "our DFT code", "energy_above_hull_meV_per_atom": 0, "magnetic_order": "none"}, "notes_on_the_results": {"notes": ["Part of S 3p lies far down, among the s bands, which pull its lower mark down to −6.1 eV, so that isn't given as a value.", "The rest of the states lies in shells that aren't named, such as most elements' outer s, or in no orbital, as between the atoms. At the conduction-band bottom it is so large that the named shells are a poor description. Most metals' empty p shells aren't projected on, so their neighbours' counts and shares take in part of that weight.", "The remaining notes are on the crystal's structure and ground state.", "Only estimates put some other structures of this formula higher, so one may still be lower. They rest on stored DFT results in our DFT code's r²SCAN, shifted by a fit to the scale of our DFT code's r²SCAN+rVV10. Only the shift depends on structures that a learned potential relaxed."]}, "run_times": {"this_property": ["Our DFT code, r²SCAN+rVV10 single point with density of states (14 atoms, 4×4×4 k-mesh, 9×9×9 k-mesh for the density of states): 24 s on 16 vCPUs (AMD EPYC)."]}}